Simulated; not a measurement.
{"formula": "Li4InOsO6", "space_group": "C2", "property": "Bader charges", "method": {"name": "r²SCAN, with Bader's analysis of the density", "program": "our DFT code", "known_error": "In our tests on over 100 crystals, our DFT code's and VASP's mean charges of an element differed by 0.01 e in the median, and by about 0.3 e at most, in perchlorates, where our DFT code's match a calculation with all the electrons."}, "notes": ["A Bader charge is not an oxidation state: in a salt it's usually smaller, and in an alloy it also counts how the atoms share the space.", "Our own script averages the atoms' charges, and gives any maximum of the density on a bond between two like atoms of a non-metal or metalloid to those atoms.", "The values leave out spin–orbit coupling.", "The remaining notes are on the crystal's structure and ground state.", "With spin–orbit coupling a gap in r²SCAN is usually too narrow, so it needn't be nearer the real one than the gap without.", "The magnetic orders were compared without spin–orbit coupling, which is strong on Os, and can change which is lowest.", "r²SCAN can choose the wrong magnetic order, or give one to a crystal that really has none."], "caution": "The crystal's structure or ground state is in some doubt; see the notes after the results.", "values": {"mean_charges_e": {"Li": 0.91, "In": 1.91, "Os": 2.27, "O": -1.3}, "mean_basin_volumes_Å3": {"Li": 3.1, "In": 11.2, "Os": 10.6, "O": 13.9}}, "structure": {"cell": {"a": 5.28, "b": 9.192, "c": 5.148, "beta": 109.55}, "sites": [["Li", "2a", 0, 0, 0], ["Li", "2a", 0, 0.3192, 0], ["Li", "2a", 0, 0.6333, 0], ["Li", "2b", 0, 0.1532, 0.5], ["In", "2b", 0, 0.8188, 0.5], ["Os", "2b", 0, 0.4862, 0.5], ["O", "4c", 0.232, 0.486, 0.2686], ["O", "4c", 0.2303, 0.3358, 0.7363], ["O", "4c", 0.2284, 0.6407, 0.7387]], "relaxed_in": "r²SCAN", "starting_structure": "a calculated one from the Open Quantum Materials Database"}, "ground_state": {"method": "r²SCAN", "program": "our DFT code", "energy_above_hull_meV_per_atom": 21, "magnetic_order": "antiferromagnetic"}, "notes_on_the_results": {"notes": ["The remaining notes are on the crystal's structure and ground state.", "A non-collinear magnetic order, of which none was calculated, is likely to be lower.", "Without a U, the gap in r²SCAN of a compound with moments on an open d shell can be several times too narrow."]}, "run_times": {"this_property": ["Our DFT code, r²SCAN single point with Bader charges (24 atoms, 168 k-points, spin-polarised): 38 s on 16 vCPUs (Intel Xeon)."]}}